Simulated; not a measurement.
{"material": "amorphous Si₃₈Hf₃₄Al₂₈ oxide", "family": "amorphous high-κ oxides", "design": {"base": "Al", "second": "Si", "second_percent": 38, "third": "Hf", "third_percent": 34, "fourth": null, "fourth_percent": 0, "nitrogen": 0}, "nominal_atomic_percent": {"Al": 9.79, "Hf": 11.89, "O": 65.03, "Si": 13.29}, "method": "One cell of this glass, which learned potentials quenched from the melt and DFT then relaxed. One cell's values scatter about the glass's. Springs kept the hot anions from pairing. So fast a quench leaves more disorder than a real glass has, and the composition may really crystallise or unmix. VASP then calculated the cells in r²SCAN+rVV10 at one k-point, without spin. A cell counts as relaxed if no force is over 0.15 eV/Å. A learned potential proposes how the ions follow a strain or a field, and directions in which it slides are pinned. That can leave one cell's modulus a fifth too high. The moduli are Voigt's averages, an upper bound. Neighbours are counted within 1.32 times the cation's usual distance to its three nearest anions, and their means are over the cations. The mean bond length averages each kind of bond's median. The formation energy is from the elements' crystals and molecules, whose runs had their own cutoff and k-meshes, with no correction. The electrons' responses are plain r²SCAN's. The spectrum is of independent electrons on a finer mesh, with the empty bands raised by HSE06's shift. Tauc's line is fitted where α is 30,000 to 200,000 per cm, and no gap is given where it ends well below the cells' lowest transitions. The index is at 633 nm, from ε∞ in a finite field, with that spectrum's dispersion.", "check_against_measurements": {"summary": "Against measurements on dense films and bulk glasses of oxides and oxynitrides, this method's mean error, and its root-mean-square error in a change, were: density 1% low and 5% (45 cases); Young's modulus 18% low and 21% (29 cases); index 1% high and 3% (34 cases); dielectric constant κ 3% low and 37% (76 cases); Tauc gap 13% low and 23% (31 cases, and 1 with no value). Over amorphous materials of all sorts, they were 1% high and 2% for 50 bond lengths, and 1% high and 13% for 53 coordination numbers. No formation energy or thermal conductivity was compared.", "properties": {"density": {"bar": "met", "least_change_taken_as_resolved": "12%"}, "Young's modulus": {"bar": "missed, with an error in a change of 21% (23% among films), against a bar of 11% and 64% for predicting no change", "least_change_taken_as_resolved": "26%"}, "refractive index": {"bar": "missed, with an error in a change of 4.1% among films, against a bar of 3.5% and 19% for predicting no change", "least_change_taken_as_resolved": "7%"}, "dielectric constant κ": {"bar": "missed, with an error in a change of 37% (45% among films), against a bar of 15% and 90% for predicting no change", "least_change_taken_as_resolved": "57%"}, "Tauc gap": {"bar": "missed, with an error in a change of 23%, against a bar of 9% and 39% for predicting no change", "least_change_taken_as_resolved": "26%"}, "mean bond length": {"bar": "missed, with an error in a change of 2.7% among films, against a bar of 2% and 22% for predicting no change", "least_change_taken_as_resolved": "4%"}, "mean coordination number": {"bar": "missed, with an error in a change of 13% (15% among films), against a bar of 10% and 69% for predicting no change", "least_change_taken_as_resolved": "17%"}}}, "atoms_in_the_cell": {"Al": 10, "Hf": 12, "O": 65, "Si": 13}, "density_g_per_cm3": 4.942, "youngs_modulus_gpa": 95.887, "mean_coordination": 4.829, "mean_bond_length_angstrom": 1.888, "formation_energy_ev_per_atom": -3.26, "static_dielectric_constant": 9.305, "refractive_index": 1.735, "tauc_gap_ev": 6.152, "bulk_modulus_gpa": 71.884, "shear_modulus_gpa": 37.524, "electronic_dielectric_constant": 2.953, "hse06_gap_between_levels_at_gamma_ev": 5.734, "failures": [], "structure_from_the_learned_potential": {"cubic_cell_side_angstrom": 10.885, "positions_angstrom": {"Al": [[4.589, 6.814, 10.379], [10.463, 10.137, 6.423], [0.608, 3.001, 0.855], [3.893, 3.681, 0.596], [7.775, 6.637, 9.597], [9.955, 10.366, 3.289], [2.565, 6.476, 1.018], [4.985, 8.994, 1.228], [0.42, 1.941, 7.412], [6.643, 8.314, 6.972]], "Hf": [[2.952, 1.397, 5.967], [9.932, 2.884, 4.075], [10.086, 6.96, 7.476], [2.851, 1.763, 9.495], [5.195, 4.645, 8.273], [1.875, 9.05, 4.976], [8.293, 9.648, 9.241], [9.076, 5.202, 1.6], [8.918, 3.813, 9.431], [6.156, 2.03, 10.325], [6.352, 2.684, 5.477], [8.701, 0.835, 0.886]], "O": [[3.382, 3.652, 2.274], [7.098, 9.266, 5.614], [2.395, 1.239, 2.502], [2.543, 2.732, 4.631], [10.13, 8.107, 9.296], [7.082, 5.869, 4.367], [7.911, 8.186, 10.693], [5.982, 6.18, 9.411], [2.095, 3.102, 10.818], [2.215, 2.337, 7.63], [4.475, 5.744, 4.273], [4.413, 3.288, 9.543], [7.205, 0.126, 10.305], [3.466, 5.101, 7.372], [6.819, 1.403, 1.602], [2.194, 5.916, 2.588], [0.866, 0.354, 6.57], [0.533, 9.531, 0.282], [7.94, 7.818, 8.085], [7.464, 1.091, 5.693], [9.377, 10.339, 4.968], [9.682, 10.801, 10.11], [8.917, 10.386, 7.323], [5.866, 2.853, 3.611], [7.992, 5.414, 0.009], [5.782, 3.603, 0.916], [1.164, 6.989, 0.098], [8.216, 2.438, 10.708], [9.126, 6.267, 5.917], [0.864, 5.906, 7.559], [4.786, 1.944, 6.381], [2.628, 7.657, 6.74], [6.368, 9.697, 8.126], [0.131, 8.508, 6.338], [10.834, 1.354, 0.712], [3.117, 10.481, 5.237], [3.81, 9.662, 8.014], [4.803, 0.768, 9.186], [8.838, 7.136, 2.041], [1.591, 8.783, 8.96], [3.633, 7.196, 9.025], [3.667, 5.376, 0.096], [10.797, 2.524, 5.694], [5.114, 9.139, 10.325], [0.739, 3.188, 2.674], [6.503, 8.59, 1.947], [9.697, 5.003, 3.683], [4.213, 1.722, 0.552], [8.966, 5.649, 8.623], [0.619, 9.716, 3.635], [5.635, 7.053, 6.389], [8.877, 9.77, 1.916], [4.144, 10.297, 1.906], [10.114, 2.825, 8.339], [8.286, 3.686, 5.212], [3.026, 7.881, 3.978], [2.295, 0.297, 0.053], [6.865, 3.386, 8.787], [10.302, 4.175, 0.347], [5.894, 4.557, 6.284], [8.039, 3.641, 2.356], [3.997, 7.569, 1.012], [0.944, 0.906, 9.13], [9.502, 1.194, 2.949], [2.018, 5.723, 5.182]], "Si": [[2.265, 5.976, 6.763], [8.01, 8.386, 1.487], [2.948, 6.271, 3.945], [2.338, 2.775, 3.057], [2.921, 8.327, 8.211], [8.539, 5.28, 4.83], [6.586, 2.919, 2.175], [5.049, 10.059, 9.006], [0.494, 0.178, 10.53], [0.634, 8.26, 10.175], [5.722, 5.896, 5.275], [8.019, 10.517, 5.873], [3.294, 0.6, 1.339]]}}, "structure_relaxed_by_dft": {"cubic_cell_side_angstrom": 10.865, "positions_angstrom": {"Al": [[4.588, 6.83, 10.363], [10.457, 10.111, 6.375], [0.61, 3.016, 0.85], [3.896, 3.682, 0.593], [7.758, 6.634, 9.593], [9.949, 10.339, 3.268], [2.552, 6.46, 1.009], [4.973, 8.974, 1.246], [0.425, 1.914, 7.41], [6.616, 8.3, 6.956]], "Hf": [[2.943, 1.38, 5.956], [9.908, 2.872, 4.059], [10.066, 6.96, 7.465], [2.85, 1.778, 9.476], [5.182, 4.65, 8.268], [1.899, 9.025, 4.979], [8.281, 9.634, 9.216], [9.063, 5.192, 1.6], [8.899, 3.811, 9.407], [6.151, 2.027, 10.306], [6.343, 2.68, 5.491], [8.693, 0.849, 0.886]], "O": [[3.385, 3.648, 2.272], [7.082, 9.242, 5.598], [2.372, 1.248, 2.492], [2.541, 2.732, 4.631], [10.101, 8.124, 9.272], [7.057, 5.856, 4.349], [7.905, 8.176, 10.678], [5.976, 6.186, 9.4], [2.098, 3.112, 10.799], [2.211, 2.343, 7.612], [4.451, 5.71, 4.269], [4.41, 3.284, 9.533], [7.188, 0.133, 10.278], [3.456, 5.078, 7.349], [6.8, 1.392, 1.591], [2.163, 5.887, 2.572], [0.898, 0.332, 6.547], [0.536, 9.525, 0.288], [7.915, 7.802, 8.075], [7.462, 1.094, 5.714], [9.356, 10.316, 4.94], [9.665, 10.797, 10.088], [8.92, 10.345, 7.299], [5.857, 2.834, 3.623], [7.967, 5.404, 0.021], [5.776, 3.6, 0.922], [1.153, 6.979, 0.09], [8.198, 2.45, 10.694], [9.087, 6.256, 5.922], [0.855, 5.895, 7.559], [4.773, 1.945, 6.393], [2.627, 7.634, 6.717], [6.362, 9.685, 8.113], [0.141, 8.48, 6.318], [10.819, 1.373, 0.701], [3.163, 10.447, 5.229], [3.804, 9.643, 8.0], [4.791, 0.766, 9.18], [8.834, 7.123, 2.051], [1.588, 8.774, 8.936], [3.625, 7.169, 9.001], [3.67, 5.376, 0.088], [10.766, 2.474, 5.677], [5.102, 9.102, 10.312], [0.729, 3.194, 2.671], [6.491, 8.559, 1.951], [9.676, 5.0, 3.678], [4.201, 1.732, 0.552], [8.97, 5.658, 8.635], [0.631, 9.706, 3.65], [5.603, 7.042, 6.377], [8.866, 9.752, 1.902], [4.133, 10.286, 1.907], [10.081, 2.803, 8.311], [8.266, 3.678, 5.211], [3.025, 7.85, 3.957], [2.289, 0.306, 0.041], [6.851, 3.39, 8.754], [10.28, 4.174, 0.33], [5.891, 4.553, 6.285], [8.043, 3.608, 2.359], [3.97, 7.563, 1.022], [0.943, 0.908, 9.094], [9.488, 1.186, 2.933], [1.994, 5.702, 5.168]], "Si": [[2.251, 5.95, 6.749], [8.002, 8.369, 1.488], [2.928, 6.238, 3.929], [2.329, 2.783, 3.057], [2.916, 8.306, 8.19], [8.516, 5.273, 4.821], [6.574, 2.905, 2.182], [5.043, 10.04, 8.996], [0.492, 0.189, 10.503], [0.626, 8.258, 10.154], [5.7, 5.88, 5.266], [8.007, 10.491, 5.858], [3.283, 0.608, 1.337]]}}, "run_times": ["melt and quench on the learned potential PET-MAD-S 1.6 (with VASP's single points, to correct its pressure), 6 runs (100 to 103 atoms): 6,650 to 7,931 s each on 4 vCPUs (AMD EPYC).", "r²SCAN+rVV10 relaxation in VASP, 6 runs (100 to 103 atoms): 306 to 865 s each on 16 vCPUs (AMD EPYC, Intel Xeon).", "r²SCAN response to a field in VASP, 4 runs (100 to 103 atoms): 1,461 to 4,076 s each on 16 vCPUs (AMD EPYC, Intel Xeon).", "r²SCAN+rVV10 force constants in VASP, 4 runs (100 to 103 atoms): 805 to 1,454 s each on 16 vCPUs (AMD EPYC).", "r²SCAN+rVV10 elastic constants in VASP, 6 runs (100 to 103 atoms): 812 to 1,258 s each on 16 vCPUs (AMD EPYC, Intel Xeon).", "HSE06 levels in VASP, 4 runs (100 to 103 atoms): 187 to 260 s each on 16 vCPUs (AMD EPYC, Intel Xeon).", "r²SCAN optical spectrum in VASP, 4 runs (100 to 103 atoms): 646 to 825 s each on 16 vCPUs (AMD EPYC, Intel Xeon)."]}